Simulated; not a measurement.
{"formula": "Cu2MnO5", "space_group": "C2/m", "property": "magnetic ground state among collinear orders", "method": {"name": "r²SCAN+U (U = 3 eV on Cu and 1.7 eV on Mn)", "program": "dft", "known_error": "On oxides and halides with a U in our tests, it told rightly whether a magnet has a net moment or is an antiferromagnet in 158 of 184, missed measured ordered moments by 0.3 μB on average, and gave an order to 10 of 11 that really have none. Its competing phases and elements may have used one too. Put on one zero, their energies agreed within 0.13 meV per atom in nine of ten, but about one magnetic run in fifty ended in another state."}, "notes": ["The moments are spins alone, and a site's is that within a sphere whose radius is about 0.4 of its atom's shortest bond.", "A label such as Cu1 counts that element's sites, in the structure's order.", "In our tests on ten oxides and oxychlorides of divalent Cu, the gap in r²SCAN with a U missed measured ones by 0.4 eV on average, and was from 1.0 too narrow to 0.4 too wide.", "Where Cu is beyond divalent, the gap and the moments can be false: r²SCAN with a U gave both to LaCuO₃, whose films are paramagnetic metals (Wang et al., arXiv:2504.07369, 2025)."], "caution": "Some of these results are doubtful; see the notes after them.", "values": {"magnetic_order": "antiferromagnetic", "kind_of_order_is_decided_in_this_method": true, "net_moment_μB_per_formula_unit": 0.0, "site_moments_μB": {"Cu1": [0.67, -0.67], "Cu2": [0.67, -0.67], "Mn": [0.84, -0.84], "O1": [0.29, -0.29], "O3": [0.05, -0.05], "O4": [0.07, -0.07]}, "list_of_orders": [{"order": "the ground state's order (spins opposed in none of the Cu2–Cu2 pairs at 2.89 Å, none of the Cu1–Cu2 pairs at 2.92 Å, all of the Cu2–Mn pairs at 3.28 Å, none at 3.37 Å, all of the Cu1–Mn pairs at 3.37 Å and all at 3.76 Å)", "energy_meV_per_magnetic_atom": -56}, {"order": "spins opposed in all of the Cu2–Cu2 pairs at 2.89 Å, none of the Cu1–Cu2 pairs at 2.92 Å, all of the Cu2–Mn pairs at 3.28 Å, none at 3.37 Å, all of the Cu1–Mn pairs at 3.37 Å and none at 3.76 Å", "energy_meV_per_magnetic_atom": -53}, {"order": "Cu opposed to Mn (spins opposed in none of the Cu2–Cu2 pairs at 2.89 Å, none of the Cu1–Cu2 pairs at 2.92 Å, all of the Cu2–Mn pairs at 3.28 Å, all at 3.37 Å, all of the Cu1–Mn pairs at 3.37 Å and all at 3.76 Å)", "energy_meV_per_magnetic_atom": -49}, {"order": "parallel spins (1.1 μB on Mn)", "energy_meV_per_magnetic_atom": 0}]}, "structure": {"cell": {"a": 9.431, "b": 6.394, "c": 8.128, "beta": 123.41}, "sites": [["Cu", "4e", 0.25, 0.25, 0], ["Cu", "4i", 0.0609, 0, 0.2064], ["Mn", "4i", 0.3821, 0, 0.6854], ["O", "4i", 0.1593, 0, 0.0338], ["O", "4i", 0.2804, 0, 0.446], ["O", "4i", 0.2692, 0, 0.7766], ["O", "8j", 0.0115, 0.2913, 0.7753]], "relaxed_in": "r²SCAN+U (U = 3 eV on Cu and 1.7 eV on Mn)", "starting_structure": "a calculated one from the Open Quantum Materials Database"}, "ground_state": {"method": "r²SCAN+U", "program": "dft", "energy_above_hull_meV_per_atom": 192}, "notes_on_the_results": {"notes": ["By their coarse meshes of k-points, the list's energies can be several meV off.", "Spins are parallel out to 3.20 Å, and opposed in all of the Cu2–Mn pairs at 3.28 Å and in none at 3.37 Å. The pairs that O bridges at over 140° are Cu–O–Mn at 3.37 Å (144°), all parallel.", "This is the lowest state found from 53 collinear starts. The list's distances and energies, per Cu or Mn atom, are from rougher runs with fewer k-points, on one structure close to the final one. With the two compared states relaxed and with the full k-points, this state lies 44 meV per Cu or Mn atom below parallel spins. The list leaves out further states, from −46 up. In the list, the state at 0 is a metal.", "The electrons with a U may settle in several states, and this is the lowest that a search found in this cell."]}}